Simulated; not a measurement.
{"series": "Core levels after a step on bare Co(0001): MoO₂Cl₂ dissociates at its bond to L", "what_changes": "which ligand L reacts", "about": "These values are gathered from the members' own records, and the series may have further members that aren't given here. A pair of members is compared in the methods that have both. The methods disagree on it if two put it in opposite orders, each by more than any stated margin, and it's otherwise too close to tell if one is within that margin. Signs are counted likewise. A percentage is null where the mean size is within the margin. Agreement between methods doesn't show that they're right.", "quantities": [{"quantity": "Mo 3d5/2 binding energy from the Fermi level, in eV", "methods_and_checks": ["Plane-wave PAW DFT in VASP 6.6.1, as the difference of total energies with and without a core hole, corrected on a surface for the hole's periodic images. Each functional takes the same structure, which r²SCAN+rVV10 in our DFT code relaxed, mostly from a learned potential's proposal. Each element's binding energies are tied to one measured line, so the functionals' agreement on their size shows little, and it's their changes between members that test them. The runs have a frozen core, and on our test molecules r²SCAN's 2p shifts of Al, Si, P and S were on average 6 to 7% larger than all-electron PySCF's, by up to 0.6 eV, and some metals' were off by as large a share or more. A small shift whose initial- and final-state parts nearly cancel can be off by a larger one. A member with unlike atoms of an element gives the sort that its note names. Unless the quantity names an element, that atom can be of another element from one member to the next, as the one that binds comes first. Outside metals each face has its own zero, its vacuum level, so a change of binding energy between faces includes that of their potentials, and spectra wouldn't show it as it stands. Members can differ in their site and coverage, and their own records have the known errors."], "members": [{"member": "Cl", "note": "3d5/2 of Mo in ClMoO2, bonded to 2 O and Cl, and to Co of the surface; its own record has a doubt; its sort is unchecked against measurements", "r²SCAN": 229.28, "RPBE": 229.24, "PBEsol": 229.23}, {"member": "O", "note": "3d5/2 of Mo in Cl2MoO, bonded to O and 2 Cl, and to 2 Co of the surface; its own record has a doubt; its sort is unchecked against measurements", "r²SCAN": 228.88, "RPBE": 228.85, "PBEsol": 228.88}], "agreement": {"margin": 0.1, "all methods": {"on_each_member's_sign": {"agree": 2, "disagree": 0}, "on_each_pair's_order": {"agree": 1, "disagree": 0}}, "RPBE against r²SCAN": {"on_each_member's_sign": {"agree": 2, "disagree": 0}, "on_each_pair's_order": {"agree": 1, "disagree": 0}, "mean_difference": -0.035, "mean_absolute_difference_as_percent_of_the_mean_size": 0.0, "mean_absolute_difference_in_changes_between_members_as_percent_of_their_mean_size": 2.5}, "PBEsol against r²SCAN": {"on_each_member's_sign": {"agree": 2, "disagree": 0}, "on_each_pair's_order": {"agree": 1, "disagree": 0}, "mean_difference": -0.025, "mean_absolute_difference_as_percent_of_the_mean_size": 0.0, "mean_absolute_difference_in_changes_between_members_as_percent_of_their_mean_size": 12.5}}}, {"quantity": "Cl 2p3/2 binding energy from the Fermi level, in eV", "methods_and_checks": ["Plane-wave PAW DFT in VASP 6.6.1, as the difference of total energies with and without a core hole, corrected on a surface for the hole's periodic images. Each functional takes the same structure, which r²SCAN+rVV10 in our DFT code relaxed, mostly from a learned potential's proposal. Each element's binding energies are tied to one measured line, so the functionals' agreement on their size shows little, and it's their changes between members that test them. The runs have a frozen core, and on our test molecules r²SCAN's 2p shifts of Al, Si, P and S were on average 6 to 7% larger than all-electron PySCF's, by up to 0.6 eV, and some metals' were off by as large a share or more. A small shift whose initial- and final-state parts nearly cancel can be off by a larger one. A member with unlike atoms of an element gives the sort that its note names. Unless the quantity names an element, that atom can be of another element from one member to the next, as the one that binds comes first. Outside metals each face has its own zero, its vacuum level, so a change of binding energy between faces includes that of their potentials, and spectra wouldn't show it as it stands. Members can differ in their site and coverage, and their own records have the known errors."], "members": [{"member": "Cl", "note": "2p3/2 of Cl, bonded to 3 Co of the surface; its sort is unchecked against measurements", "r²SCAN": 198.61, "RPBE": 198.68, "PBEsol": 198.7}, {"member": "O", "note": "2p3/2 of Cl in Cl2MoO, bonded to Mo, and to Co of the surface; its own record has a doubt; its sort is unchecked against measurements", "r²SCAN": 198.72, "RPBE": 198.78, "PBEsol": 198.8}], "agreement": {"margin": 0.1, "all methods": {"on_each_member's_sign": {"agree": 2, "disagree": 0}, "on_each_pair's_order": {"agree": 0, "disagree": 0, "too_close_to_tell": 1}}, "RPBE against r²SCAN": {"on_each_member's_sign": {"agree": 2, "disagree": 0}, "on_each_pair's_order": {"agree": 0, "disagree": 0, "too_close_to_tell": 1}, "mean_difference": 0.065, "mean_absolute_difference_as_percent_of_the_mean_size": 0.0, "mean_absolute_difference_in_changes_between_members_as_percent_of_their_mean_size": 9.1}, "PBEsol against r²SCAN": {"on_each_member's_sign": {"agree": 2, "disagree": 0}, "on_each_pair's_order": {"agree": 0, "disagree": 0, "too_close_to_tell": 1}, "mean_difference": 0.085, "mean_absolute_difference_as_percent_of_the_mean_size": 0.0, "mean_absolute_difference_in_changes_between_members_as_percent_of_their_mean_size": 9.1}}}, {"quantity": "O 1s binding energy from the Fermi level, in eV", "methods_and_checks": ["Plane-wave PAW DFT in VASP 6.6.1, as the difference of total energies with and without a core hole, corrected on a surface for the hole's periodic images. Each functional takes the same structure, which r²SCAN+rVV10 in our DFT code relaxed, mostly from a learned potential's proposal. Each element's binding energies are tied to one measured line, so the functionals' agreement on their size shows little, and it's their changes between members that test them. The runs have a frozen core, and on our test molecules r²SCAN's 2p shifts of Al, Si, P and S were on average 6 to 7% larger than all-electron PySCF's, by up to 0.6 eV, and some metals' were off by as large a share or more. A small shift whose initial- and final-state parts nearly cancel can be off by a larger one. A member with unlike atoms of an element gives the sort that its note names. Unless the quantity names an element, that atom can be of another element from one member to the next, as the one that binds comes first. Outside metals each face has its own zero, its vacuum level, so a change of binding energy between faces includes that of their potentials, and spectra wouldn't show it as it stands. Members can differ in their site and coverage, and their own records have the known errors."], "members": [{"member": "Cl", "note": "1s of O in ClMoO2, bonded to Mo, and to 2 Co of the surface; its sort is unchecked against measurements", "r²SCAN": 530.32, "RPBE": 530.44, "PBEsol": 530.64}, {"member": "O", "note": "1s of O, bonded to 3 Co of the surface; its own record has a doubt; its sort is unchecked against measurements", "r²SCAN": 529.19, "RPBE": 529.48, "PBEsol": 529.72}], "agreement": {"margin": 0.1, "all methods": {"on_each_member's_sign": {"agree": 2, "disagree": 0}, "on_each_pair's_order": {"agree": 1, "disagree": 0}}, "RPBE against r²SCAN": {"on_each_member's_sign": {"agree": 2, "disagree": 0}, "on_each_pair's_order": {"agree": 1, "disagree": 0}, "mean_difference": 0.205, "mean_absolute_difference_as_percent_of_the_mean_size": 0.0, "mean_absolute_difference_in_changes_between_members_as_percent_of_their_mean_size": 15.0}, "PBEsol against r²SCAN": {"on_each_member's_sign": {"agree": 2, "disagree": 0}, "on_each_pair's_order": {"agree": 1, "disagree": 0}, "mean_difference": 0.425, "mean_absolute_difference_as_percent_of_the_mean_size": 0.1, "mean_absolute_difference_in_changes_between_members_as_percent_of_their_mean_size": 18.6}}}, {"quantity": "shift from the substrate's own line, of a surface atom that the species has changed, in eV", "methods_and_checks": ["Plane-wave PAW DFT in VASP 6.6.1, as the difference of total energies with and without a core hole, corrected on a surface for the hole's periodic images. Each functional takes the same structure, which r²SCAN+rVV10 in our DFT code relaxed, mostly from a learned potential's proposal. Each element's binding energies are tied to one measured line, so the functionals' agreement on their size shows little, and it's their changes between members that test them. The runs have a frozen core, and on our test molecules r²SCAN's 2p shifts of Al, Si, P and S were on average 6 to 7% larger than all-electron PySCF's, by up to 0.6 eV, and some metals' were off by as large a share or more. A small shift whose initial- and final-state parts nearly cancel can be off by a larger one. A member with unlike atoms of an element gives the sort that its note names. Unless the quantity names an element, that atom can be of another element from one member to the next, as the one that binds comes first. Outside metals each face has its own zero, its vacuum level, so a change of binding energy between faces includes that of their potentials, and spectra wouldn't show it as it stands. Members can differ in their site and coverage, and their own records have the known errors."], "members": [{"member": "Cl", "note": "2p3/2 of surface Co bonded to 9 Co, and to O of the species; its own record has a doubt; its sort is unchecked against measurements", "r²SCAN": -0.09, "RPBE": -0.18, "PBEsol": -0.18}, {"member": "O", "note": "2p3/2 of surface Co bonded to 9 Co, and to O of the species; its own record has a doubt; its sort is unchecked against measurements", "r²SCAN": 0.07, "RPBE": 0.03, "PBEsol": 0.02}], "agreement": {"margin": 0.1, "all methods": {"on_each_member's_sign": {"agree": 0, "disagree": 0, "too_close_to_tell": 2}, "on_each_pair's_order": {"agree": 1, "disagree": 0}}, "RPBE against r²SCAN": {"on_each_member's_sign": {"agree": 0, "disagree": 0, "too_close_to_tell": 2}, "on_each_pair's_order": {"agree": 1, "disagree": 0}, "mean_difference": -0.065, "mean_absolute_difference_as_percent_of_the_mean_size": null, "mean_absolute_difference_in_changes_between_members_as_percent_of_their_mean_size": 31.2}, "PBEsol against r²SCAN": {"on_each_member's_sign": {"agree": 0, "disagree": 0, "too_close_to_tell": 2}, "on_each_pair's_order": {"agree": 1, "disagree": 0}, "mean_difference": -0.07, "mean_absolute_difference_as_percent_of_the_mean_size": null, "mean_absolute_difference_in_changes_between_members_as_percent_of_their_mean_size": 25.0}}}]}